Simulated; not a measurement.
{"formula": "YMo6Se8", "space_group": "R-3", "property": "phonon-limited electrical resistivity", "method": {"name": "An attempt at harmonic phonons and their coupling to the electrons by linear response in r²SCAN, without spin–orbit coupling, and then at the Boltzmann equation, whose result our own script scales to the converged plasma energy", "program": "dft"}, "notes": ["The DFT code relaxed the crystal again in r²SCAN, where its volume is the same. Linear response gave its harmonic phonons and their coupling to the electrons, on a mesh that stands for a supercell 12 Å wide. The electrons' smearing of 0.4 eV, with which the phonons were calculated, can hide a weak charge-density wave. For the sums over the Fermi surface, the phonons and their coupling were interpolated onto a much denser mesh."], "caution": "Some of these results are doubtful; see the notes after them.", "values": {"resistivity_300K_microohm_cm": null}, "structure": {"cell": {"a": 9.517, "c": 11.817}, "sites": [["Y", "3a", 0, 0, 0], ["Mo", "18f", 0.0172, 0.1692, 0.4063], ["Se", "6c", 0, 0, 0.2369], ["Se", "18f", 0.005, 0.6267, 0.7486]], "relaxed_in": "r²SCAN", "starting_structure": "a calculated one from the Materials Project"}, "ground_state": {"method": "r²SCAN", "program": "dft", "energy_above_hull_meV_per_atom": 13, "magnetic_order": "none"}, "notes_on_the_results": {"notes": ["No value is given. It is a semimetal or a poor metal, with a plasma energy of 1.3 eV in r²SCAN, whose few carriers depend too much on the functional and the mesh.", "The run's numbers follow all the same. They may be far off.", "By the Boltzmann equation, phonons give a perfect crystal 718 μΩ cm at 300 K, as the inverse of its mean conductivity. It is 1585 in the plane of a and b, and 343 along c.", "Carriers, in r²SCAN: a plasma energy of 1.27 eV, 0.50 states per eV per atom at the Fermi level, and a root mean square speed of 0.16 × 10⁶ m/s. The plasma energy is a root mean square over directions. It is 0.806 in the plane of a and b, and 1.89 along c.", "Scattering: λ = 0.88, and λ_tr = 0.87 with each collision counted by how much it turns the current. Half of λ_tr comes from phonons under 15.7 meV. The lifetime, by Drude's formula, is 4.19 fs.", "In μΩ cm, the resistivity is 1207 λ_tr over the square of the plasma energy in eV, times 0.96 for how fully 300 K excites the phonons, and times 1.15 for the rest: the current favours the states that scatter least, and the bands change within kT of the Fermi level. With only the temperature and the phonons' excitation changed, as in Ziman's formula, it rises by 0.361% per K at 300 K, and falls to 118 μΩ cm at 77 K, where that formula errs high. Half of the resistivity at 77 K comes from phonons under 14.6 meV.", "The mean free path, weighted by the current, is 0.803 nm. That is so short that a real crystal's resistivity would begin to saturate, below this value. A square wire 8 nm wide along c, the best of three directions at right angles, would have 361 μΩ cm, if its walls scatter every electron diffusely. Wires in other directions may differ: in our two tests on cubic metals, they gave up to 7% more in NiAl, and about twice as much in ReO₃.", "By Drude's formula, the resistivity is scaled from the plasma energy on the Fermi surface's mesh to the converged one. The mean free path isn't scaled, and its change with the mesh isn't given. With an eighth of the points on the mesh for the Fermi surface, the resistivity comes out within 1%, and the wire's differs by under 1%. The density of states on the mesh for the Fermi surface is 3% below the converged one, so λ is probably about as much too low. The figure that is given for the states at the Fermi level is the converged one, and not the mesh's. The phonons' own mesh wasn't refined. At q = (0, 0, 1.5) and q = (0.5, 0, 0.5) in the reciprocal axes of the cell that is given, where a distortion would double the primitive cell, the phonons are merely interpolated, so an instability there could be missed.", "The Fermi level lies on a narrow peak, where the density of states is 41% above its mean over about 0.2 eV either way. The smeared phonons don't feel that peak, and scattering would wash it out, so λ may be too high.", "The remaining notes are on the crystal's structure and ground state.", "The ground state's Fermi level lies about 0.2 eV below a gap of about 0.9 eV, with 1 hole between them for every 15 atoms."], "on_the_method": {"known_error": "In our tests it gave 0.35 to 1.6 times the measured resistivities of 37 compounds, and typically 0.85 times. Those runs had passed the checks that this one failed."}}, "run_times": {"this_property": ["r²SCAN single point (15 atoms, 32 k-points): 7 s on 4 vCPUs (Intel Xeon).", "r²SCAN single point (15 atoms, 320 k-points): 12 s on 16 vCPUs (Intel Xeon).", "r²SCAN relaxation (15 atoms, 128 k-points, 2 steps): 8 s on 16 vCPUs (Intel Xeon).", "r²SCAN DFPT electron–phonon coupling with its ground state, Boltzmann resistivity and Eliashberg equations (15 atoms, 108 k-points, 4-point q-mesh, 2,048-point fine k- and q-mesh): 44 min on 60 vCPUs (Intel Xeon).", "Together these used 44 vCPU-hours."]}}